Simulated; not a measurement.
{"formula": "TlHgAuS2", "space_group": "P2/c", "property": "relaxed structure and formation energy", "method": {"name": "r²SCAN+rVV10", "program": "our DFT code"}, "notes": ["The values with spin–orbit coupling rest on a further run, with no atom moved. All the others leave it out. In our tests on six compounds, our DFT code and VASP differed by 0.01 eV per atom on average in the coupling's effect on the formation energy.", "The hull is built from a list of measured and predicted phases of these elements, in the same method. Most of those were relaxed by a learned potential and then loosely by DFT, which in a few left the potential's cell as it was.", "In our tests the cohesive energies of 22 transition metals missed by 0.4 eV per atom on average, and a compound carries its elements' errors in proportion.", "Without spin–orbit coupling, which lowers free atoms of Tl, Pb, Bi and Po, the cohesive energy is too high.", "Our list of phases has no other structure of this formula, so none was compared.", "Without spin–orbit coupling, a narrow gap in r²SCAN+rVV10 of a compound of Sb, Te, Hg or Tl can be too wide as well as too narrow.", "With spin–orbit coupling a gap in r²SCAN+rVV10 is usually too narrow, so it needn't be nearer the real one than the gap without."], "caution": "Some of these results are doubtful; see the notes after them.", "structure": {"cell": {"a": 6.13, "b": 5.783, "c": 7.38, "beta": 106.09}, "sites": [["Tl", "2e", 0, 0.3345, 0.25], ["Hg", "2f", 0.5, 0.9605, 0.25], ["Au", "2b", 0.5, 0.5, 0], ["S", "4g", 0.2491, 0.1921, 0.954]], "relaxed_in": "r²SCAN+rVV10", "before_relaxation": {"source": "a calculated one from the Alexandria database", "space_group": "P2/c", "cell": {"a": 5.954, "b": 6.495, "c": 7.512, "beta": 99.22}, "sites": [["Tl", "2e", 0, 0.4147, 0.25], ["Hg", "2f", 0.5, 0.9878, 0.25], ["Au", "2b", 0.5, 0.5, 0], ["S", "4g", 0.2762, 0.2038, 0.9748]]}}, "values": {"formation_energy_eV_per_atom": -0.223, "energy_above_hull_meV_per_atom": 63, "cohesive_energy_eV_per_atom": 2.84, "band_gap_eV": 0.68, "gap_is_direct": false, "least_direct_gap_eV": 1.15, "density_g_per_cm3": 8.8, "volume_Å3_per_atom": 25.14, "magnetic_order": "none", "formation_energy_with_spin_orbit_eV_per_atom": -0.19, "band_gap_with_spin_orbit_eV": 0.49, "least_direct_gap_with_spin_orbit_eV": 1.06, "dimensions_of_bonding": 3, "is_polar": false, "nearest_neighbours_Å": {"Au–S": 2.32, "Hg–S": 2.59, "Tl–S": 3.1}, "neighbours": {"Tl": "6 S (2 at 3.10, 2 at 3.29 and 2 at 3.55 Å) and 2 Au at 3.25 Å", "Hg": "4 S (2 at 2.59 and 2 at 2.66 Å) and 2 Au at 3.24 Å [HgS₄, with angles of 90, 110, 120 and 140°]", "Au": "2 S at 2.32 Å (180° apart), 2 Hg at 3.24 Å and 2 Tl at 3.25 Å", "S": "1 Au at 2.32 Å, 2 Hg at 2.59 and 2.66 Å and 3 Tl (1 at 3.10, 1 at 3.29 and 1 at 3.55 Å)"}, "shortest_distances_of_other_pairs_Å": {"Au–Au": 3.69, "Hg–Hg": 3.72, "Tl–Hg": 3.75}, "lowest_mixture_of_other_formulas": [{"formula": "Tl2Au4S3", "space_group": "Pmmn", "share_of_atoms": 0.45, "formation_energy_eV_per_atom": -0.273, "structure_is_from": "the Materials Project"}, {"formula": "Tl2Hg3S4", "space_group": "C2/c", "share_of_atoms": 0.45, "formation_energy_eV_per_atom": -0.31, "structure_is_from": "the Materials Project"}, {"formula": "HgS", "space_group": "P3_221", "share_of_atoms": 0.1, "formation_energy_eV_per_atom": -0.242, "structure_is_from": "the Materials Project"}], "energy_above_that_mixture_meV_per_atom": 63}, "notes_on_the_results": {"notes": ["DFT reaches this structure both by itself and after a learned potential has taken the relaxation's first steps. No distortion of lower symmetry was looked for, except any that an order of spins or orbitals brings, so the crystal may be unstable against one.", "With a gap as narrow as this crystal's, r²SCAN+rVV10 can put the wrong valley lowest, as it does in Ge.", "The crystal's relaxation moved far from the starting structure.", "Through its 6 S, Tl shares edges with 6 Tl and 2 Hg, and corners with 8 Hg. Through its 4 S, Hg shares edges with 2 Tl and 2 Hg, and corners with 8 Tl. That count leaves out Au.", "The formation energy is relative to hcp Tl, solid Hg, fcc Au and orthorhombic S₈.", "No moments survive from a start with parallel spins.", "The band gap is indirect, from the zone-boundary point k = (0, 0.5, 0) to Γ. The least direct gap lies at a point near k = (0.15, 0.5, −0.14). Here k is in the reciprocal axes of the conventional cell."], "on_the_method": {"known_error": "On compounds with a large volume per atom in our tests, it missed measured formation enthalpies by 0.06 eV per atom and volumes by 1.7% on average. Its competing phases and elements may have used any of our builds. Put on one zero, their energies agreed within 0.13 meV per atom in nine of ten, but about one magnetic run in fifty ended in another state."}}, "run_times": {"relaxation_and_ground_state": ["The learned potential PET-MAD, first guess at the structure, which DFT may not use (10 atoms): 12 s on 4 vCPUs (Intel Xeon).", "Our DFT code, r²SCAN+rVV10 single point, 3 runs (10 atoms): from 10 s (48 k-points) to 19 s (36 k-points, spin-polarised) on 4 vCPUs (Intel Xeon), summing to 44 s.", "Our DFT code, r²SCAN+rVV10 single point, 3 runs (10 atoms): from 7 s (160 k-points) to 10 s (192 k-points) on 16 vCPUs (Intel Xeon), summing to 27 s.", "Our DFT code, r²SCAN+rVV10 relaxation, 2 runs (10 atoms): 6 s (36 k-points, 2 steps) and 22 s (72 k-points, 7 steps) on 16 vCPUs (Intel Xeon).", "Our DFT code, r²SCAN+rVV10 relaxation (10 atoms, 24 k-points, 8 steps): 24 s on 4 vCPUs (Intel Xeon).", "Our DFT code, r²SCAN+rVV10 single point with band energies, 2 runs (10 atoms, 90 k-points): 8 s (bands at 32 k-points) and 13 s (bands at 171 k-points) on 16 vCPUs (Intel Xeon).", "Our DFT code, r²SCAN+rVV10+SOC single point with band energies, 2 runs (10 atoms, 48 k-points): 17 s (bands at 15 k-points) and 22 s (with a search for the band edges over many further k-points) on 16 vCPUs (Intel Xeon).", "Together these used 36 vCPU-minutes."]}}